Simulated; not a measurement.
{"formula": "NaNiPO4", "space_group": "Pnma", "property": "magnetic ordering temperature, exchange couplings and magnons", "method": {"name": "r²SCAN+U (U = 2.4 eV on Ni) fit to collinear orders' energies, with a classical Monte Carlo", "program": "The DFT code and UppASD 6.0.2", "known_error": "On oxides and fluorides with a U it was mostly too low, and came within a quarter of the measured ordering temperature for 7 of 9 in our first test but only 1 of 11 in a second, where it gave 0.1 to 2 times the measured one, and it was far too high for a ferromagnetic iodide."}, "notes": ["The couplings are from the energies of collinear orders, with the relaxed crystal held. 15 runs were made, in cells of up to 56 atoms. The k-meshes have 16 to 36 points.", "The magnons are from linear spin-wave theory without anisotropy.", "The Curie–Weiss temperature is much rougher than an ordering temperature, and can have the wrong sign where couplings compete.", "A coupling's neighbours are the number of such pairs that an atom of its first site has, on average.", "With the same couplings, quantum spins S would have mean-field and Curie–Weiss temperatures (S + 1)/S times as large as these classical ones.", "With a U the couplings and magnons may still be too strong. Classical spins order too low, which can hide that in the temperature.", "The remaining notes are on the crystal's structure and ground state.", "In our tests on oxides of divalent Mn or Ni, the gap in r²SCAN with a U was mostly too narrow, by up to 1.8 eV.", "r²SCAN+U can choose the wrong magnetic order, or give one to a crystal that really has none."], "values": {"neel_temperature_K": 17, "mean_field_temperature_K": 21, "curie_weiss_temperature_K": -21, "model_keeps_the_order": true, "magnon_bandwidth_meV": 5.4, "fastest_magnon_speed_km_per_s": 3.3, "slowest_magnon_speed_km_per_s": 2.6, "mean_spins_with_what_they_induce_μB": {"Ni": 2.0}, "chief_couplings": [{"pair": "Ni–Ni", "distance_Å": 3.34, "neighbours": 2, "spins": "opposed", "J_meV": 0.11}, {"pair": "Ni–Ni", "distance_Å": 4.98, "neighbours": 2, "spins": "parallel", "J_meV": 0.03}, {"pair": "Ni–Ni", "distance_Å": 5.07, "neighbours": 4, "spins": "parallel", "J_meV": -0.01}, {"pair": "Ni–Ni", "distance_Å": 6.0, "neighbours": 4, "spins": "opposed", "J_meV": -0.69}, {"pair": "Ni–Ni", "distance_Å": 6.07, "neighbours": 4, "spins": "opposed", "J_meV": -0.74}, {"pair": "Ni–Ni", "distance_Å": 6.07, "neighbours": 4, "spins": "opposed", "J_meV": 0.04}]}, "structure": {"cell": {"a": 8.819, "b": 6.682, "c": 4.984}, "sites": [["Na", "4c", 0.1466, 0.25, 0.477], ["Ni", "4a", 0, 0, 0], ["P", "4c", 0.3225, 0.25, 0.9678], ["O", "4c", 0.1449, 0.25, 0.9535], ["O", "4c", 0.382, 0.25, 0.261], ["O", "8d", 0.1224, 0.5631, 0.3218]], "relaxed_in": "r²SCAN+U (U = 2.4 eV on Ni)", "starting_structure": "a calculated one from the Materials Cloud three-dimensional crystals database, as copied in the data set Massive Atomic Diversity"}, "ground_state": {"method": "r²SCAN+U", "program": "dft", "energy_above_hull_meV_per_atom": 0, "magnetic_order": "antiferromagnetic"}, "notes_on_the_results": {"notes": ["They are fitted to E = −Σ J e·e over pairs of unit vectors, so a positive J favours parallel spins. There are 7 couplings, out to 6.7 Å, which take in those of longer bonds. Of the couplings, 1 is too small to tell from none, and taken as none. The fit misses the energies by 0.01 meV per spin, where those energies span 5.3 meV per spin.", "All of one atom's couplings add up to: Ni +5.34 meV. In such a sum each counts as positive where it favours this order. In the model, parallel spins lie 5.3 meV per spin above this order, with the structure held.", "In the model this order is stable against every small turn, so no spiral, canting or other order lies lower."]}, "run_times": {"this_property": ["r²SCAN+U single point, 14 runs (spin-polarised): from 9 s (28 atoms, 36 k-points) to 25 s (56 atoms, 16 k-points) on 16 vCPUs (AMD EPYC), summing to 3.8 min.", "r²SCAN+U single point (28 atoms, 36 k-points, spin-polarised): 26 s on 4 vCPUs (AMD EPYC).", "UppASD, classical Heisenberg Monte Carlo temperature scan with the model's ground state and spin waves (4 spins and 40 couplings per cell, supercells of some thousands of spins): 25 s on 16 vCPUs (AMD EPYC).", "Together these used 69 vCPU-minutes."]}}